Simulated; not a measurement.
{"formula": "LiPuBr3", "space_group": "P2_1/m", "property": "magnetic ordering temperature, exchange couplings and magnons", "method": {"name": "r²SCAN+U (U = 1 eV on Pu) fit to collinear orders' energies, with a classical Monte Carlo", "program": "The DFT code and UppASD 6.0.2", "known_error": "Our tests had too few crystals with such spins to give its error."}, "notes": ["These values belong to the calculated collinear order, which may well not be the real one, and another order would have others.", "The couplings are from the energies of collinear orders, with the relaxed crystal held. 16 runs were made, in cells of up to 20 atoms. The k-meshes have 30 to 60 points.", "The Curie–Weiss temperature is much rougher than an ordering temperature, and can have the wrong sign where couplings compete.", "With the same couplings, quantum spins S would have mean-field and Curie–Weiss temperatures (S + 1)/S times as large as these classical ones.", "With a U the couplings and magnons may still be too strong. Classical spins order too low, which can hide that in the temperature.", "The remaining notes are on the crystal's structure and ground state.", "In our tests, r²SCAN+U put plutonium's dihalides, Pu₂Cl₅ and Pu₂Br₅ 40 to 110 meV per atom below mixtures of the metal and the trihalide. That is doubtful, since a study of the phase diagram of Pu and PuCl₃ found no lower chloride (Los Alamos report LADC-5728).", "The ground state's two gaps alone don't show whether spin–orbit coupling has inverted the bands.", "With spin–orbit coupling a gap in r²SCAN+U is usually too narrow, unless the bands are inverted, so it needn't be nearer the real one than the gap without.", "r²SCAN+U can choose the wrong magnetic order, or give one to a crystal that really has none."], "caution": "Some of these results are doubtful; see the notes after them.", "structure": {"cell": {"a": 6.976, "b": 4.48, "c": 10.412, "beta": 91.64}, "sites": [["Li", "2e", 0.1239, 0.25, 0.4101], ["Pu", "2e", 0.399, 0.25, 0.8256], ["Br", "2e", 0.0358, 0.25, 0.6507], ["Br", "2e", 0.4636, 0.25, 0.3424], ["Br", "2e", 0.748, 0.25, 0.006]], "relaxed_in": "r²SCAN+U (U = 1 eV on Pu)", "starting_structure": "a calculated one from the Alexandria database"}, "values": {"curie_temperature_K": null}, "ground_state": {"method": "r²SCAN+U", "program": "dft", "energy_above_hull_meV_per_atom": 16, "magnetic_order": "ferromagnetic", "kind_of_order_is_decided_in_this_method": false}, "notes_on_the_results": {"notes": ["Because of the f moments of Pu, none of the figures below is given as a value.", "They are fitted to E = −Σ J e·e over pairs of unit vectors, so a positive J favours parallel spins. There are 7 couplings, out to 8.9 Å, which take in those of longer bonds. The fit has no separate term for one bond within that reach, at 7.75 Å, so its coupling is either missing or taken in by others. The model lacks a coupling between spins two steps apart along a row of neighbours, at 9.0 Å, which no order in a merely doubled cell can show. The fit misses the energies by 0.02 meV per spin, where those energies span 20 meV per spin. The spins are Pu 6.0 μB, by the orders' net moments. Spin–orbit coupling is left out, and the functional describes the f moments of Pu badly, so what follows may be far from the truth.", "The chief couplings in meV, each with the first atom's number of such neighbours: Pu–Pu +5.84 (2 at 4.46 Å), +6.80 (2 at 4.48 Å), +0.05 (2 at 6.98 Å), +0.07 (2 at 7.10 Å), +0.10 (2 at 7.32 Å), +0.04 (4 at 8.29 Å), +0.04 (2 at 8.93 Å).", "All of one atom's couplings add up to: Pu +25.9 meV.", "In the model this order is stable against every small turn, so no spiral, canting or other order lies lower. But the coupling that the model lacks, two steps along a row, can turn such an order into a spiral, and usually lowers the ordering temperature. So a spiral isn't ruled out for the crystal.", "In a classical Monte Carlo (UppASD) it orders at 32 K, against 100 K in mean field. Its couplings of over a twentieth of the strongest join the spins only into chains. The Monte Carlo's figure then rests on what little holds the order together, and on the shape of the sample that was simulated, so it isn't given as a value. Whether and where the real crystal orders would also depend on quantum fluctuations and on the anisotropy, which is left out. The Curie–Weiss temperature is +100 K for these classical spins.", "Magnons, by UppASD's linear spin-wave theory without anisotropy: their band is 14 meV wide, and the stiffness D of ħω = Dq² is 9.9 meV Å², the geometric mean of three principal values that run from 3.4 to 56. That is an exchange stiffness A of 0.15 pJ/m.", "The remaining notes are on the crystal's structure and ground state.", "The ground state's moments on plutonium are the spins alone, without the orbital moments that spin–orbit coupling brings. The real moments on plutonium, and their order, may be quite different, or they may vanish.", "The magnetic order is undecided, since the lowest states are too close to rank with confidence.", "The gap depends on the order: in r²SCAN+U and on the same k-points, another state, with opposed spins and no net moment, has a gap that is 0.09 eV wider."]}, "run_times": {"this_property": ["r²SCAN+U single point, 2 runs (10 atoms, 60 k-points, spin-polarised): 79 s to 2.4 min each on 4 vCPUs (Intel Xeon).", "r²SCAN+U single point, 14 runs (20 atoms, spin-polarised): from 30 s (30 k-points) to 2.4 min (36 k-points) on 16 vCPUs, summing to 16 min.", "UppASD, classical Heisenberg Monte Carlo temperature scan with the model's ground state and spin waves (2 spins and 16 couplings per cell, supercells of some thousands of spins): 22 s on 16 vCPUs (AMD EPYC).", "Together these used 4.5 vCPU-hours."]}}